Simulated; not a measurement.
{"formula": "CaMn2PN", "space_group": "Cmcm", "property": "lattice thermal conductivity", "of": {"temperature_K": 600}, "method": {"name": "the phonons' Boltzmann equation with three-phonon, four-phonon and isotope scattering but none by spins, and wave-like tunnelling between branches, on forces from r²SCAN", "program": "The DFT code, phono3py 4.13 and FourPhonon 1.3, with our own scripts for the force constants", "known_error": "In our test of r²SCAN near 300 K on 44 crystals that are bonded in three dimensions, it lay typically 13% above single crystals' measured values and 50% above polycrystals', and one in ten was off by a factor of 2. None of those was a metal or a magnet, or held hydrogen."}, "notes": ["The crystal is taken as perfectly ordered, and any mixing of its elements on one kind of site, as in a solid solution, would usually lower the conductivity, and greatly if their masses differ widely.", "The conductivity is a mean over directions, for the perfect lattice as it is at 0 K, whether or not that survives to this temperature.", "The force constants were fitted to the forces in 128 randomly displaced supercells, with Born charges found by perturbation theory with PBEsol+U, on the crystal as relaxed in that, with a U of 3.9 eV on Mn.", "The forces are those of the antiferromagnetic state that was calculated, at 0 K. Heat that the spins carry is left out, and so is their scattering of phonons. That scattering would lower the lattice's part, above all where the spins are disordered. In our test at 300 K, MnF₂, MnO and MnTe, and NiO and Fe₂O₃ with a U, came out at 0.7 to 1.4 times their measured conductivities, but Cr₂O₃ at 3.4 times.", "The strongest bonds set the cubic forces' share, which says little of a loosely held atom.", "The carriers' medians are weighted by the heat that each mode carries, and that of the free path needn't be the product of the other two. These medians follow whichever modes still carry the heat, so more scattering can raise them.", "Branches are counted from the lowest at each wavevector.", "The phonons' mesh has 910 wavevectors, and a listed mode's share of the heat is that of all its equivalent wavevectors together. The modes nearest Γ also stand for the longer waves that the mesh misses, so their shares, and those of the lowest frequencies, depend on the mesh.", "Tunnelling between branches is in the conductivity, and is left out of the shares of the heat and of the medians.", "The heat capacity and the diffusivity too are the vibrations' alone.", "Wavevectors q are in the reciprocal axes of the conventional cell.", "The remaining notes are on the crystal's structure and ground state.", "r²SCAN can choose the wrong magnetic order, or give one to a crystal that really has none."], "caution": "The crystal's structure or ground state is in some doubt; see the notes after the results.", "values": {"conductivity_W_per_m_K": 5.3, "conductivity_by_axis_W_per_m_K": {"a": 5.1, "b": 4.7, "c": 6.2}, "isotopically_pure_conductivity_W_per_m_K": 5.3, "conductivity_in_100_nm_grains_W_per_m_K": 4.1, "conductivity_by_axis_within_one_100_nm_grain_W_per_m_K": {"a": 4.0, "b": 3.5, "c": 4.8}, "frequency_below_which_heat_is_carried_in_100_nm_grains_cm-1": {"50%": 101, "90%": 211}, "percent_of_heat_by_the_lowest_three_branches_in_100_nm_grains": 71, "lattice_thermal_diffusivity_mm2_per_s": 1.9, "isochoric_heat_capacity_MJ_per_m3_K": 2.73, "heat_carriers": {"median_free_path_nm": 18, "median_speed_km_per_s": 3.5, "median_lifetime_ps": 5.0, "percent_of_heat_capacity_that_carries_half_the_heat": 1.3}, "frequency_below_which_heat_is_carried_cm-1": {"50%": 87, "90%": 184}, "percent_of_heat_by_frequency_cm-1": {"0 to 50": 22, "50 to 75": 20, "75 to 100": 17, "100 to 125": 15, "125 to 150": 10, "150 to 175": 4, "175 to 200": 3, "200 to 225": 2, "225 to 250": 2, "over 250": 4}, "percent_of_heat_by_branch": {"1": 26, "2": 24, "3": 27, "4": 5, "5": 4, "6": 1, "7 to 30": 13}, "modes_that_carry_the_most_heat": [{"branch": 3, "at": "q = (0, 1/5, 1/7)", "equivalent_wavevectors": 4, "frequency_cm-1": 56, "speed_km_per_s": 6.2, "lifetime_ps": 15, "percent_of_heat": 2.3}, {"branch": 3, "at": "q = (1/13, 0, 0)", "equivalent_wavevectors": 2, "frequency_cm-1": 42, "speed_km_per_s": 5.9, "lifetime_ps": 26, "percent_of_heat": 2.3}, {"branch": 3, "at": "q = (0, 0, 1/7)", "equivalent_wavevectors": 2, "frequency_cm-1": 43, "speed_km_per_s": 6.3, "lifetime_ps": 23, "percent_of_heat": 2.2}, {"branch": 1, "at": "q = (1/13, 0, 1/7)", "equivalent_wavevectors": 4, "frequency_cm-1": 36, "speed_km_per_s": 3.5, "lifetime_ps": 39, "percent_of_heat": 2.0}, {"branch": 3, "at": "q = (0, 1/5, 0)", "equivalent_wavevectors": 2, "frequency_cm-1": 32, "speed_km_per_s": 5.4, "lifetime_ps": 30, "percent_of_heat": 1.8}, {"branch": 1, "at": "q = (1/13, 1/5, 1/7)", "equivalent_wavevectors": 8, "frequency_cm-1": 42, "speed_km_per_s": 3.6, "lifetime_ps": 19, "percent_of_heat": 1.8}, {"branch": 3, "at": "q = (1/13, 1/5, 1/7)", "equivalent_wavevectors": 8, "frequency_cm-1": 70, "speed_km_per_s": 6.0, "lifetime_ps": 6.8, "percent_of_heat": 1.8}, {"branch": 3, "at": "q = (1/13, 1/5, 0)", "equivalent_wavevectors": 4, "frequency_cm-1": 53, "speed_km_per_s": 5.7, "lifetime_ps": 13, "percent_of_heat": 1.7}], "heat_capacity_weighted_anharmonic_linewidth_percent_of_frequency": 2.4, "cubic_forces_at_classical_thermal_displacements_percent_of_harmonic": 24, "four_phonon_percent_of_heat_carrying_phonons_scattering": 7, "tunnelling_percent_of_conductivity": 5}, "structure": {"cell": {"a": 3.675, "b": 11.211, "c": 7.044}, "sites": [["Ca", "4c", 0, 0.4636, 0.25], ["Mn", "8f", 0, 0.1632, 0.0525], ["P", "4c", 0, 0.7344, 0.25], ["N", "4a", 0, 0, 0]], "relaxed_in": "r²SCAN", "starting_structure": "a calculated one, made by putting other elements into a structure from the Materials Project or the Crystallography Open Database and relaxing it with the learned potential PET-OMat"}, "ground_state": {"method": "r²SCAN", "program": "dft", "energy_above_hull_meV_per_atom": 0, "magnetic_order": "antiferromagnetic"}, "notes_on_the_results": {"notes": ["The conductivity would be 19% higher without four-phonon scattering, and 1% lower in the relaxation-time approximation.", "Our own correction for the longest sound waves, which phono3py's mesh samples poorly, gives 10% of the conductivity.", "The grains' walls are taken to scatter every phonon. The conductivity in grains includes 0.28 W/(m K) of tunnelling, which was calculated again with the walls' scattering added to the modes' widths. The values by axis within one grain include tunnelling.", "Tunnelling isn't calculated again for the mean values without four-phonon scattering and with one isotope of each element, but is held at 0.28 W/(m K).", "By the fitted force constants, the lowest optical mode at Γ is 160 cm⁻¹, moving the atoms mostly along b, with 90% of its kinetic energy on Mn; and the lowest mode of the waves that double the cell, at q = (0, 0, 1/2), is 91 cm⁻¹, moving the atoms mostly along a, with 60% of its kinetic energy on Mn, 21% on Ca and 14% on P. A mode can be low because its atoms are heavy, so these shares needn't show which atom is held most loosely.", "A separate calculation of its harmonic spectrum, by frozen waves, found no imaginary mode at its own wavevectors.", "The remaining notes are on the crystal's structure and ground state.", "Calculated moments can open a gap as narrow as this crystal's in one that is really a metal, as r²SCAN's do in TaSe₂, though a real gap may also be wider."]}, "run_times": {"this_property": ["Drawing of randomly displaced supercells: 2 s on 4 vCPUs (AMD EPYC).", "r²SCAN single point, 132 runs (spin-polarised): from 15 s (30 atoms, 42 k-points) to 94 s (50 atoms, 60 k-points) on 16 vCPUs (AMD EPYC), summing to 1.9 h.", "PBEsol+U single point, 2 runs (10 atoms, spin-polarised): 16 s (72 k-points) and 29 s (240 k-points) on 4 vCPUs (AMD EPYC).", "PBEsol+U relaxation, 2 runs (10 atoms, 120 k-points, spin-polarised): 18 s (2 steps) and 41 s (7 steps) on 4 vCPUs (AMD EPYC).", "PBEsol+U single point with band energies (10 atoms, 240 k-points, bands at 98 k-points, spin-polarised): 19 s on 16 vCPUs (AMD EPYC).", "PBEsol+U single point with band energies, 2 runs (10 atoms, 240 k-points, spin-polarised): 26 s (bands at 12 k-points) and 28 s (bands at 10 k-points) on 4 vCPUs (AMD EPYC).", "PBEsol+U DFPT permittivity and Born charges with their ground state (10 atoms, 144 k-points, further k-points of its own for the field's response, spin-polarised): 53 s on 16 vCPUs (AMD EPYC).", "phono3py and FourPhonon, phonon Boltzmann transport with three-phonon scattering and randomly sampled four-phonon processes, after a fit of force constants to given forces (10 atoms, 910 three-phonon q-points): 3.4 min on 16 vCPUs (AMD EPYC).", "Together these used 31 vCPU-hours."]}}